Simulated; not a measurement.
{"formula": "CaLa2Y6", "space_group": "P-1", "property": "orbital make-up of the electronic states", "method": {"name": "r²SCAN, with Löwdin's projections of the states", "program": "our DFT code", "known_error": "In our tests on 61 crystals, our DFT code and VASP agreed within 0.05 eV on a centre and 1 point on a share nine times in ten, but another choice of orbitals often changes a share by 10 to 60% of itself, and typically moves a centre by 0.1 eV, or by 0.3 for an early metal's d and 0.7 for a metal's p."}, "notes": ["Our DFT code projects the states on free atoms' orbitals, made orthogonal by Löwdin's method, and our own script averages over energy, so counts and shares are approximate.", "A shell's centre is the mean energy of the middle 80% of its filled states, over all its element's atoms, and its marks are the means around their 10% and 90% points. Its count includes its share of the bonds, so a formally empty shell has one too.", "Energies are from the Fermi level, and states are counted down to −12 eV, or −17 for La 5d and Y 4d. A shell may have gaps between its marks, so its centre is a mean and needn't be a level. Weight in a distant band can pull a mark far out, and the centre too.", "Densities of states are of both spins, and are converged to about 5%, except beside narrow peaks and in dips. Those at the Fermi level are averaged over about 0.1 eV, so beside a steep edge they take in its tail.", "The rest of the states lies in shells that aren't named, such as most elements' outer s, or in no orbital, as between the atoms. Most metals' empty p shells aren't projected on, so their neighbours' counts and shares take in part of that weight.", "The empty d shell of Ca is projected on for the shares, and not for the counts.", "The d shells of Ca, La and Y are wide enough to take in part of the neighbours' states, so their weight in the filled states and at the Fermi level can be too high.", "The f shell of La is empty in the free atom, so its count is mixed in from other states, and its weight in the filled states and at the Fermi level depends much on the projection.", "The remaining notes are on the crystal's structure and ground state.", "r²SCAN can give a metal moments that are too large, or that the real one lacks, and can choose the wrong order."], "values": {"filled_shells": {"La 5d": {"electrons_per_atom": 2.5, "centre_eV": -1.02, "lower_mark_eV": -2.0, "upper_mark_eV": -0.3}, "La 4f": {"electrons_per_atom": 0.1, "centre_eV": -0.59, "lower_mark_eV": -1.4, "upper_mark_eV": -0.1}, "Y 4d": {"electrons_per_atom": 2.0, "centre_eV": -0.88, "lower_mark_eV": -1.9, "upper_mark_eV": -0.2}}, "states_at_the_fermi_level_per_eV_per_atom": 0.99, "mean_states_per_eV_per_atom_in_ranges_from_the_fermi_level": {"−1.5 to 0 eV": 1.24, "−0.3 to 0 eV": 1.1, "0 to 0.3 eV": 1.07, "0 to 1.5 eV": 1.5}, "shares_at_the_fermi_level_percent": {"Y 4d": 62, "La 5d": 18, "Ca 3d": 5, "La 4f": 2, "the rest": 12}, "states_at_the_fermi_level_per_eV_per_atom_of_its_element": {"Ca 3d": 0.46, "La 5d": 0.82, "La 4f": 0.11, "Y 4d": 0.92}}, "structure": {"cell": {"a": 7.395, "b": 9.199, "c": 9.766, "alpha": 76.77, "beta": 78.87, "gamma": 89.68}, "sites": [["Ca", "2i", 0.2131, 0.3349, 0.1438], ["La", "2i", 0.3776, 0.337, 0.4818], ["La", "2i", 0.4184, 0.9887, 0.338], ["Y", "2i", 0.0439, 0.3276, 0.8146], ["Y", "2i", 0.0821, -0.0014, 0.6691], ["Y", "2i", 0.1177, 0.667, 0.5153], ["Y", "2i", 0.2484, 0.9989, 0.9979], ["Y", "2i", 0.2823, 0.6695, 0.8511], ["Y", "2i", 0.4491, 0.6706, 0.1823]], "relaxed_in": "r²SCAN", "starting_structure": "a calculated one from the Alexandria database"}, "ground_state": {"method": "r²SCAN", "program": "our DFT code", "energy_above_hull_meV_per_atom": 44, "magnetic_order": "antiferromagnetic"}, "notes_on_the_results": {"notes": ["Within 1.5 eV of the Fermi level the density of states, per eV and atom and averaged over about 0.1 eV, is highest (1.93) at +1.20 eV. Within 1.5 eV of the Fermi level it is lowest (0.97) at the lower end of that range."]}, "run_times": {"this_property": ["Our DFT code, r²SCAN single point with density of states, 2 runs (18 atoms, 80 k-points, 504-point k-mesh for the density of states, spin-polarised): 12 to 13 min each on 16 vCPUs (AMD EPYC).", "Of these, the runs added for the analysis of the shells (methods run: r²SCAN) used 3.1 vCPU-hours.", "Of these, the runs added for the analysis of the Fermi level (methods run: r²SCAN) used 3.4 vCPU-hours.", "A calculation may also rest on runs that weren't added for it."]}}